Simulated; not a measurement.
{"formula": "C5H6N2O5", "space_group": "P-1", "property": "electric field gradients and quadrupole couplings", "method": {"name": "r²SCAN+rVV10", "program": "dft", "known_error": "In our tests on 74 crystals, 83 quadrupole couplings of various elements lay typically 10% from the measured ones, and within 25% four times in five, though small ones can be far off."}, "notes": ["The gradients are for atoms at rest. Vzz is the tensor's principal value of largest size. A coupling is the size of eQVzz/h, for the isotope's tabulated quadrupole moment Q (Stone, IAEA, INDC(NDS)-0833, 2021). A site's number counts its element's sites in the structure's order.", "Our tests had no ²H, and no ¹⁴N in a molecule. Where water or a CH₃, NH₃ or NH₄ group turns, a measured coupling is an average, and can be far smaller.", "The remaining notes are on the crystal's structure and ground state.", "In a crystal of molecules, the gap in r²SCAN+rVV10 was typically 35 to 45% narrower than by G₀W₀ in our tests."], "values": {"sites": {"C1": {"Vzz_1e21_V_per_m2": -2.91, "asymmetry": 0.73}, "C2": {"Vzz_1e21_V_per_m2": 1.44, "asymmetry": 0.66}, "C3": {"Vzz_1e21_V_per_m2": 3.25, "asymmetry": 0.79}, "C4": {"Vzz_1e21_V_per_m2": 3.31, "asymmetry": 0.62}, "C5": {"Vzz_1e21_V_per_m2": 2.27, "asymmetry": 0.69}, "H1": {"Vzz_1e21_V_per_m2": 3.71, "asymmetry": 0.11, "isotope": "2H", "quadrupole_coupling_size_MHz": 0.256, "highest_NQR_line_MHz": 0.199}, "H2": {"Vzz_1e21_V_per_m2": 3.78, "asymmetry": 0.12, "isotope": "2H", "quadrupole_coupling_size_MHz": 0.261, "highest_NQR_line_MHz": 0.204}, "H3": {"Vzz_1e21_V_per_m2": 2.87, "asymmetry": 0.08, "isotope": "2H", "quadrupole_coupling_size_MHz": 0.199, "highest_NQR_line_MHz": 0.153}, "H4": {"Vzz_1e21_V_per_m2": 2.68, "asymmetry": 0.17, "isotope": "2H", "quadrupole_coupling_size_MHz": 0.185, "highest_NQR_line_MHz": 0.147}, "H5": {"Vzz_1e21_V_per_m2": 2.51, "asymmetry": 0.21, "isotope": "2H", "quadrupole_coupling_size_MHz": 0.174, "highest_NQR_line_MHz": 0.14}, "H6": {"Vzz_1e21_V_per_m2": 1.57, "asymmetry": 0.25, "isotope": "2H", "quadrupole_coupling_size_MHz": 0.109, "highest_NQR_line_MHz": 0.088}, "O1": {"Vzz_1e21_V_per_m2": -13.1, "asymmetry": 0.65, "isotope": "17O", "quadrupole_coupling_size_MHz": 8.12, "highest_NQR_line_MHz": 2.28}, "O2": {"Vzz_1e21_V_per_m2": -15.0, "asymmetry": 0.1, "isotope": "17O", "quadrupole_coupling_size_MHz": 9.26, "highest_NQR_line_MHz": 2.77}, "O3": {"Vzz_1e21_V_per_m2": -14.5, "asymmetry": 0.7, "isotope": "17O", "quadrupole_coupling_size_MHz": 8.99, "highest_NQR_line_MHz": 2.5}, "O4": {"Vzz_1e21_V_per_m2": -13.0, "asymmetry": 0.62, "isotope": "17O", "quadrupole_coupling_size_MHz": 8.02, "highest_NQR_line_MHz": 2.26}, "O5": {"Vzz_1e21_V_per_m2": 12.0, "asymmetry": 0.12, "isotope": "17O", "quadrupole_coupling_size_MHz": 7.43, "highest_NQR_line_MHz": 2.22}, "N1": {"Vzz_1e21_V_per_m2": -5.57, "asymmetry": 0.63, "Vzz_axis": "at 90° to the line to its nearest atom, an H", "isotope": "14N", "quadrupole_coupling_size_MHz": 2.76, "highest_NQR_line_MHz": 2.5}, "N2": {"Vzz_1e21_V_per_m2": -5.45, "asymmetry": 0.58, "Vzz_axis": "at 87° to the line to its nearest atom, an H", "isotope": "14N", "quadrupole_coupling_size_MHz": 2.69, "highest_NQR_line_MHz": 2.41}}}, "structure": {"cell": {"a": 5.796, "b": 6.561, "c": 9.29, "alpha": 76.93, "beta": 73.27, "gamma": 70.72}, "sites": [["C", "2i", 0.0089, 0.0154, 0.2362], ["C", "2i", 0.0433, 0.141, 0.0984], ["C", "2i", 0.1732, 0.71, 0.9502], ["C", "2i", 0.2166, 0.8441, 0.2968], ["C", "2i", 0.436, 0.8237, 0.7075], ["H", "2i", 0.0591, 0.4601, 0.753], ["H", "2i", 0.2058, 0.5277, 0.5843], ["H", "2i", 0.2282, 0.1283, 0.0251], ["H", "2i", 0.2435, 0.064, 0.5653], ["H", "2i", 0.4394, 0.4011, 0.1191], ["H", "2i", 0.4281, 0.2943, 0.7406], ["O", "2i", 0.1684, 0.588, 0.0746], ["O", "2i", 0.1685, 0.7353, 0.4205], ["O", "2i", 0.2227, 0.4629, 0.687], ["O", "2i", 0.3543, 0.2002, 0.3778], ["O", "2i", 0.4397, 0.8249, 0.2066], ["N", "2i", 0.2226, 0.9678, 0.6701], ["N", "2i", 0.4004, 0.7087, 0.8512]], "relaxed_in": "r²SCAN+rVV10", "starting_structure": "a measured one from the Crystallography Open Database"}, "ground_state": {"method": "r²SCAN+rVV10", "program": "dft", "energy_above_hull_meV_per_atom": 97, "magnetic_order": "none"}, "notes_on_the_results": {"notes": ["By Löwdin's projections, N1's p orbital along the axis of Vzz holds 1.52 electrons, and the two across it 1.25 each on average; N2's p orbital along the axis of Vzz holds 1.53 electrons, and the two across it 1.26 each on average. These counts move charge from anions to cations, so they compare only between sites with like neighbours, and to about 0.03 electron. In our tests such counts followed large changes of a gradient, but not always those of about 10%.", "The remaining notes are on the crystal's structure and ground state.", "Its volume ends 8% smaller than in the measured structure from which it began. The calculation leaves out thermal and zero-point expansion."]}, "run_times": {"this_property": ["r²SCAN+rVV10 single point with electric field gradients (36 atoms, 140 k-points): 19 s on 16 vCPUs (AMD EPYC).", "r²SCAN+rVV10 single point (36 atoms, 140 k-points): 19 s on 16 vCPUs (AMD EPYC).", "Together these used 10 vCPU-minutes."]}}